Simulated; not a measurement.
{"formula": "LaHfNbN3", "space_group": "P2_1/m", "property": "plasma frequency and Fermi velocity", "method": {"name": "r²SCAN", "program": "The DFT code and BoltzTraP2 26.3.1", "known_error": "In our tests on 28 metals, its plasma frequencies missed the measured ones by 13% in the median and were mostly too high, most of all in the magnets Fe and FeSn, at 1.7 and 2.6 times the measured."}, "notes": ["BoltzTraP2 interpolated the bands from 932 irreducible k-points. The sums over the Fermi surface are at 300 K, without spin–orbit coupling. The plasma frequency is Drude's, unscreened. All electrons are taken to have one mean free path λ, which isn't calculated. Correlations that make electrons heavier are left out."], "structure": {"cell": {"a": 5.754, "b": 3.31, "c": 8.585, "beta": 103.38}, "sites": [["La", "2e", 0.1443, 0.25, 0.192], ["Hf", "2e", 0.7318, 0.25, 0.4502], ["Nb", "2e", 0.3804, 0.25, 0.8641], ["N", "2e", 0.0657, 0.25, 0.6492], ["N", "2e", 0.5321, 0.25, 0.6462], ["N", "2e", 0.7379, 0.25, 0.014]], "relaxed_in": "r²SCAN", "starting_structure": "a calculated one from the Alexandria database"}, "values": {"plasma_frequency_eV": 2.55, "rms_fermi_velocity_1e5_m_per_s": 3.25, "resistivity_times_mean_free_path_1e-16_ohm_m2": 25.5, "lowest_plasma_frequency_eV": 1.83, "highest_plasma_frequency_eV": 3.18, "resistivity_times_mean_free_path_along_best_axis_1e-16_ohm_m2": 16.3, "resistivity_times_mean_free_path_along_worst_axis_1e-16_ohm_m2": 49.1}, "ground_state": {"method": "r²SCAN", "program": "dft", "energy_above_hull_meV_per_atom": 31, "magnetic_order": "none"}, "notes_on_the_results": {"notes": ["The plasma frequency is 3.18 eV along b, 2.46 at 18° from [10−1] and 1.83 at 5° from [101], with a root mean square of 2.55. On their own k-mesh, these sums have 0.31 states per eV and atom at the Fermi level.", "The resistivity times λ is 16.3 × 10⁻¹⁶ Ω m² along b, 27.7 at 19° from [10−1] and 49.1 at 4° from [101], with a harmonic mean of 25.5."]}, "run_times": {"this_property": ["r²SCAN single point with band energies, 5 runs (12 atoms, 294 k-points): from 16 s (bands at 130 k-points) to 25 s (bands at 932 k-points) on 16 vCPUs (AMD EPYC), summing to 95 s.", "BoltzTraP2, band interpolation and Boltzmann transport, 3 runs (12 atoms, 5 bands): from 3 s (130 irreducible k-points) to 4 s (932 irreducible k-points) on 4 vCPUs (AMD EPYC), summing to 10 s.", "Together these used 26 vCPU-minutes."]}}